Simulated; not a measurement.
{"formula": "RbAg3ZrSe4", "space_group": "P-43m", "property": "Bader charges", "method": {"name": "r²SCAN+rVV10, with Bader's analysis of the density", "program": "our DFT code", "known_error": "In our tests on over 100 crystals, our DFT code's and VASP's mean charges of an element differed by 0.01 e in the median, and by about 0.3 e at most, in perchlorates, where our DFT code's match a calculation with all the electrons."}, "notes": ["A Bader charge is not an oxidation state: in a salt it's usually smaller, and in an alloy it also counts how the atoms share the space.", "Our own script averages the atoms' charges, and gives any maximum of the density on a bond between two like atoms of a non-metal or metalloid to those atoms.", "The remaining notes are on the crystal's structure and ground state.", "r²SCAN+rVV10 puts Cu's and Ag's filled d levels too high, so such a compound's gap is typically 0.6 to 1.1 eV too narrow, and can close."], "structure": {"cell": {"a": 6.521}, "sites": [["Rb", "1a", 0, 0, 0], ["Ag", "3c", 0, 0.5, 0.5], ["Zr", "1b", 0.5, 0.5, 0.5], ["Se", "4e", 0.2769, 0.2769, 0.2769]], "relaxed_in": "r²SCAN+rVV10", "starting_structure": "a calculated one from the Open Quantum Materials Database"}, "values": {"mean_charges_e": {"Rb": 0.82, "Ag": 0.27, "Zr": 1.88, "Se": -0.88}, "mean_basin_volumes_Å3": {"Rb": 30.1, "Ag": 26.7, "Zr": 14.8, "Se": 37.1}}, "ground_state": {"method": "r²SCAN+rVV10", "program": "our DFT code", "energy_above_hull_meV_per_atom": 103, "magnetic_order": "none"}, "run_times": {"this_property": ["Our DFT code, r²SCAN+rVV10 single point with Bader charges (9 atoms, 128 k-points): 28 s on 4 vCPUs (Intel Xeon)."]}}